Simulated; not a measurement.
{"formula": "InNb3O9", "space_group": "P2_1", "property": "electric field gradients and quadrupole couplings", "method": {"name": "r²SCAN", "program": "dft", "known_error": "In our tests on 74 crystals, 83 quadrupole couplings of various elements lay typically 10% from the measured ones, and within 25% four times in five, though small ones can be far off."}, "notes": ["The gradients are for atoms at rest. Vzz is the tensor's principal value of largest size. A coupling is the size of eQVzz/h, for the isotope's tabulated quadrupole moment Q (Stone, IAEA, INDC(NDS)-0833, 2021). A site's number counts its element's sites in the structure's order.", "Spin–orbit coupling is left out, which can move the gradients at and beside In. In our tests it moved some heavy elements' by next to nothing, and Bi's in Bi₂Se₃ by over half.", "The remaining notes are on the crystal's structure and ground state.", "In a wide-gap oxide of Ti, V, Nb, Ta, Mo or W, the gap in r²SCAN is typically 0 to 15% below the measured edge of absorption, by our tests."], "caution": "Some of these results are doubtful; see the notes after them.", "structure": {"cell": {"a": 5.095, "b": 7.496, "c": 8.265, "beta": 91.67}, "sites": [["In", "2a", 0.0255, 0, 0.4447], ["Nb", "2a", 0.0096, 0.1989, 0], ["Nb", "2a", 0.4703, 0.7595, 0.6941], ["Nb", "2a", 0.482, 0.243, 0.7011], ["O", "2a", 0.1183, 0.9743, 0.9759], ["O", "2a", 0.1535, 0.6569, 0.7815], ["O", "2a", 0.1513, 0.2956, 0.7919], ["O", "2a", 0.248, 0.2903, 0.4734], ["O", "2a", 0.2661, 0.6808, 0.4715], ["O", "2a", 0.3224, 0.2919, 0.1246], ["O", "2a", 0.3306, 0.6679, 0.1184], ["O", "2a", 0.3201, 0.988, 0.6512], ["O", "2a", 0.3877, 0.9856, 0.3156]], "relaxed_in": "r²SCAN", "starting_structure": "a calculated one from the Alexandria database"}, "values": {"sites": {"In": {"Vzz_1e21_V_per_m2": -11.1, "asymmetry": 0.44, "Vzz_axis": "towards a neighbouring O", "isotope": "115In", "quadrupole_coupling_size_MHz": 207, "highest_NQR_line_MHz": 34.0}, "Nb1": {"Vzz_1e21_V_per_m2": 6.2, "asymmetry": 0.86, "isotope": "93Nb", "quadrupole_coupling_size_MHz": 48.0, "highest_NQR_line_MHz": 7.49}, "Nb2": {"Vzz_1e21_V_per_m2": 8.14, "asymmetry": 0.61, "isotope": "93Nb", "quadrupole_coupling_size_MHz": 63.0, "highest_NQR_line_MHz": 10.2}, "Nb3": {"Vzz_1e21_V_per_m2": -6.53, "asymmetry": 0.57, "isotope": "93Nb", "quadrupole_coupling_size_MHz": 50.6, "highest_NQR_line_MHz": 8.2}, "O1": {"Vzz_1e21_V_per_m2": -1.83, "asymmetry": 0.64, "isotope": "17O", "quadrupole_coupling_size_MHz": 1.13, "highest_NQR_line_MHz": 0.318}, "O2": {"Vzz_1e21_V_per_m2": -3.46, "asymmetry": 0.79, "isotope": "17O", "quadrupole_coupling_size_MHz": 2.14, "highest_NQR_line_MHz": 0.585}, "O3": {"Vzz_1e21_V_per_m2": 2.63, "asymmetry": 0.7, "isotope": "17O", "quadrupole_coupling_size_MHz": 1.63, "highest_NQR_line_MHz": 0.452}, "O4": {"Vzz_1e21_V_per_m2": 4.81, "asymmetry": 0.39, "isotope": "17O", "quadrupole_coupling_size_MHz": 2.98, "highest_NQR_line_MHz": 0.869}, "O5": {"Vzz_1e21_V_per_m2": 4.5, "asymmetry": 0.34, "isotope": "17O", "quadrupole_coupling_size_MHz": 2.78, "highest_NQR_line_MHz": 0.817}, "O6": {"Vzz_1e21_V_per_m2": -0.75, "asymmetry": 0.64, "isotope": "17O", "quadrupole_coupling_size_MHz": 0.466, "highest_NQR_line_MHz": 0.131}, "O7": {"Vzz_1e21_V_per_m2": 1.82, "asymmetry": 0.98, "isotope": "17O", "quadrupole_coupling_size_MHz": 1.12, "highest_NQR_line_MHz": 0.298}, "O8": {"Vzz_1e21_V_per_m2": -3.43, "asymmetry": 0.7, "isotope": "17O", "quadrupole_coupling_size_MHz": 2.12, "highest_NQR_line_MHz": 0.59}, "O9": {"Vzz_1e21_V_per_m2": -4.53, "asymmetry": 0.59, "isotope": "17O", "quadrupole_coupling_size_MHz": 2.8, "highest_NQR_line_MHz": 0.793}}}, "ground_state": {"method": "r²SCAN", "program": "dft", "energy_above_hull_meV_per_atom": 58, "magnetic_order": "none"}, "notes_on_the_results": {"notes": ["By Löwdin's projections, In's p orbital along the axis of Vzz holds 0.41 electrons, and the two across it 0.37 each on average. These counts move charge from anions to cations, so they compare only between sites with like neighbours, and to about 0.03 electron. In our tests an imbalance of under 0.2 electron followed the gradient poorly.", "Where the asymmetry is near 1, Vzz's sign and axis say little."]}, "run_times": {"this_property": ["r²SCAN single point with electric field gradients (26 atoms, 128 k-points): 14 s on 16 vCPUs (AMD EPYC).", "r²SCAN single point (26 atoms, 128 k-points): 26 s on 16 vCPUs (AMD EPYC).", "Together these used 11 vCPU-minutes."]}}